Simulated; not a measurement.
{"formula": "K2SrTa2O7", "space_group": "I4/mmm", "property": "surface energy and band edges", "of": {"face": "(0 0 1)", "termination": "K, with O at 0.25 Å beneath it as cut"}, "method": {"name": "r²SCAN on a slab, with HSE06 for the band edges that are marked so", "program": "dft", "known_error": "In our tests on ten faces, ionisation energies were on average 0.4 eV off in HSE06 and 0.8 in r²SCAN, and up to 1.1 and 1.7 too low (MgO), and seven faces' affinities 0.3 and 0.4 eV off on average, and up to 0.9 and 1.2; the surface energy is untested."}, "notes": ["The cut breaks 12.6 K–O (2.72 Å) bonds per nm², for the two new faces together.", "The slab is bare and stoichiometric. A learned potential (PET-OMat) chose its cut and starting positions, from which r²SCAN relaxed it, with its middle held. A reconstruction may have been missed.", "The values leave out spin–orbit coupling.", "The remaining notes are on the crystal's structure and ground state.", "The gap in r²SCAN is typically 20 to 30% too narrow, by our tests."], "values": {"surface_energy_J_per_m2": 0.24, "ionisation_energy_eV": 4.17, "electron_affinity_eV": 1.56, "ionisation_energy_hse06_eV": 4.91, "electron_affinity_hse06_eV": 1.3, "gap_at_face_eV": 2.61, "tensile_surface_stress_averaged_over_directions_N_per_m": 0.4, "outer_atoms_move_out_from_slab_middle_A": {"K": -0.01}}, "structure": {"cell": {"a": 3.979, "c": 21.774}, "sites": [["K", "4e", 0, 0, 0.1932], ["Sr", "2a", 0, 0, 0], ["Ta", "4e", 0, 0, 0.4033], ["O", "2b", 0, 0, 0.5], ["O", "4e", 0, 0, 0.3183], ["O", "8g", 0, 0.5, 0.0877]], "relaxed_in": "r²SCAN", "starting_structure": "a measured one from the Crystallography Open Database", "slab": {"atoms": 24, "thickness_A": 21.8, "surface_cell": {"a": 3.98, "b": 3.98, "gamma": 90.0}}}, "ground_state": {"method": "r²SCAN", "program": "dft", "energy_above_hull_meV_per_atom": 0, "magnetic_order": "none"}, "run_times": {"this_property": ["The learned potential PET-OMat, first guess at the structure, which DFT may not use (12 atoms): 9 s on 4 vCPUs (Intel Xeon).", "The learned potential PET-OMat, screening and relaxations of candidate slabs (at most 128 atoms, 14 faces): 6.2 min on 16 vCPUs (Intel Xeon).", "r²SCAN relaxation in a fixed cell (12 atoms, 25 k-points, cell with vacuum, 5 steps): 8 s on 4 vCPUs (Intel Xeon 6975P-C).", "r²SCAN single point, 2 runs (12 atoms): 8 s (36 k-points, cell with vacuum) and 12 s (108 k-points) on 4 vCPUs (Intel Xeon).", "r²SCAN relaxation in a fixed cell (24 atoms, 25 k-points, cell with vacuum, 2 steps): 8 s on 16 vCPUs (AMD EPYC).", "r²SCAN single point, 2 runs (cell with vacuum): 7 s (12 atoms, 16 k-points) and 18 s (24 atoms, 36 k-points) on 4 vCPUs (AMD EPYC).", "r²SCAN single point with band energies (24 atoms, 36 k-points, bands at 23 k-points, cell with vacuum): 17 s on 16 vCPUs (AMD EPYC).", "r²SCAN single point with band energies, 2 runs (12 atoms, bands at 1 k-point): 6 s (64 k-points) and 6 s (49 k-points) on 4 vCPUs (AMD EPYC).", "HSE06 single point (12 atoms, 64 k-points): 18 s on 16 vCPUs (Intel Xeon).", "HSE06 single point (12 atoms, 16 k-points, cell with vacuum): 12 s on 16 vCPUs (AMD EPYC).", "Together these used 2.0 vCPU-hours."]}}